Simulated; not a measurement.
{"formula": "SrCa3Hf4O12", "space_group": "Pm", "property": "point defect", "of": {"defect": "Ca on Sr's site"}, "method": {"name": "r²SCAN supercell at one k-point, searched from several starting structures in PBEsol, corrected for its size, and set against HSE06's band edges", "program": "VASP 6.6.1, with our DFT code for the band edges and the permittivity, and pydefect 0.10.1 for the correction"}, "notes": ["Charges from +2 to −2 were calculated, in a supercell of 80 atoms whose images lie 11.2 Å apart. There, at one mean-value k-point, away from Γ, VASP relaxed 17 defect structures with PBEsol, and then, with r²SCAN, the best at each charge that the defect held. A relaxation stops, often at its first step in the second functional, once it is predicted to gain under 4 meV more in the first or 8 meV in the second, and that gain is counted. One that runs out of steps may have up to 50 meV left. The size correction (after Kumagai and Oba) uses a static permittivity of 24 to 37 by axis.", "An electron that might trap itself beside it wasn't sought. Only the nearest neighbours are listed, so longer bonds may be left out. HSE06 often makes so wide a gap too narrow, by a few tenths of an eV or, in the widest, by over 2 eV, so levels may lie further from one edge or both than is given, and one just inside the true gap may be missed. The edges' error also passes into the formation energies of charged states, and of those with a shallow or localised carrier.", "The remaining notes are on the crystal's structure and ground state.", "The gap in r²SCAN is typically 20 to 30% too narrow, by our tests."], "caution": "Some of these results are doubtful; see the notes after them.", "structure": {"cell": {"a": 5.61, "b": 8.022, "c": 5.752, "beta": 89.91}, "sites": [["Sr", "1a", -0.0015, 0, -0.0039], ["Ca", "1a", 0.4754, 0, 0.5063], ["Ca", "1b", 0.4986, 0.5, 0.415], ["Ca", "1b", 0.9782, 0.5, 0.9064], ["Hf", "2c", 0.4884, 0.2531, 0.9591], ["Hf", "2c", 0.9896, 0.2522, 0.4565], ["O", "1a", 0.5664, 0, 0.9201], ["O", "1a", 0.8894, 0, 0.4405], ["O", "1b", 0.0891, 0.5, 0.4894], ["O", "1b", 0.3858, 0.5, 1.0015], ["O", "2c", 0.1965, 0.2093, 0.7491], ["O", "2c", 0.2914, 0.1982, 0.2582], ["O", "2c", 0.6947, 0.3063, 0.6648], ["O", "2c", 0.7904, 0.3024, 0.1591]], "relaxed_in": "r²SCAN", "starting_structure": "a calculated one from the Materials Project"}, "values": {"host_band_gap_eV": 6.07, "stable_charges": [0], "transition_levels": [], "formation_energy_with_fermi_level_at_valence_band_top_eV": {"0": -0.05}, "formation_energy_with_fermi_level_in_mid_gap_eV": -0.05, "growth_for_these_energies": {"favours_the_defect": "most", "chemical_potentials_from_elements_at_0_K_eV": {"Ca": -0.52, "Sr": -0.51}, "in_equilibrium_with": ["the phases into which the crystal would decompose, in its place", "solid CaHfO₃ from the Materials Project", "solid SrHfO₃ from the Materials Project"]}}, "ground_state": {"method": "r²SCAN", "program": "our DFT code", "energy_above_hull_meV_per_atom": 8, "magnetic_order": "none"}, "notes_on_the_results": {"notes": ["Aligned by the mean electrostatic potential, HSE06's valence-band top lies 0.73 eV below r²SCAN's, and its conduction-band bottom 0.32 eV above r²SCAN's, whose gap is 5.02 eV with the supercell's settings. These values leave out spin–orbit coupling, which narrows the ground state's gap by 0.08 eV. Unless it is said below, a deep level stays put while those edges move, so its depth changes by that edge's shift.", "At a charge of 0, it has 8 O at 2.38 to 2.89 Å, where Sr had 8 O at 2.46 to 2.85 Å. At a charge of +1 the defect has the localised hole. 73% of its orbital is on one O. The O's 2 bonds to Hf, of 2.09 Å, lengthen by 0.15 Å, its bond to Ca, of 2.36 Å, lengthens by 0.07 Å, and its bond to Sr, of 2.59 Å, lengthens by 0.09 Å.", "At a charge of +2 it or the atoms near it can rearrange, but the best such structure that was found misses being stable by 0.15 eV where it comes nearest: it has 8 O at 2.28 to 3.01 Å, where Sr had 8 O at 2.46 to 2.85 Å, and lies 0.4 Å off the site, and one O atom has moved 1.2 Å off its site, and two O have formed a bond of 1.53 Å.", "These energies put the crystal 8 meV per atom above its competing phases of other formulas, which is within the functional's error, so it is taken as level with them, which narrows the chemical potentials' range or fixes them.", "The following capture's numbers are only for information, and aren't settled, since the energy of one of its two charges isn't. At a charge of +1 the defect can capture an electron from the conduction-band bottom, which frees 5.35 eV. The atoms then move, by 3.2 amu^½ Å in mass-weighted distance, and give 1.19 eV to phonons, so the emission peaks at 4.15 eV. Of that relaxation, 0.39 eV is the correction for the cell's size, mostly for the ions' polarisation beyond it. The motion and its forces are only those within the cell. By the forces that set off that motion, the phonons' mean energy is 49 meV, and so the Huang–Rhys factor is 25. That makes the band 0.57 eV wide at half its height in the cold, and 0.66 eV at 300 K. The two states' parabolas cross 3.6 eV up, which is the classical barrier to capture without light. Any error in HSE06's gap passes into these energies.", "A hole traps itself beside it by 0.72 eV, and in the perfect crystal by 0.72 eV, so the defect hardly binds it, and the energy and levels at a charge of +1 aren't counted.", "These numbers aren't settled, and are only for information. With the Fermi level at the valence-band top, the formation energy came out at −0.62 eV at a charge of +2 and −0.77 eV at +1. A localised carrier's energy is from an orbital of the distorted cell without it, and moves with its band edge from r²SCAN to HSE06. Counted from the valence-band top, the runs put the level (+1/0) at 0.72 eV.", "O₂ is taken as no richer than at 1000 K and 1 bar, and all else is at 0 K. When neutral it costs about nothing, so it mixes freely with the host."], "on_the_method": {"known_error": "This sort of defect wasn't checked systematically, but donors' levels deeper than 0.1 eV were 0.4 eV from measured ones on average, and anion vacancies' 0.6 eV; formation energies were 0.5 eV off for Schottky and Frenkel pairs, nearly all in halides, and a like calculation of neutral oxygen vacancies was 0.8 eV off."}}, "run_times": {"this_property": ["Our DFT code, r²SCAN single point (20 atoms, 36 k-points): 23 s on 4 vCPUs (Intel Xeon).", "Our DFT code, HSE06 single point with band energies (20 atoms, 24 k-points, bands at 1 k-point): 90 s on 16 vCPUs (Intel Xeon).", "Our DFT code, r²SCAN single point with band energies (20 atoms, 84 k-points, bands at 4 k-points): 39 s on 4 vCPUs (Intel Xeon).", "Our DFT code, r²SCAN DFPT Γ-point phonons, permittivity and Born charges with their ground state (20 atoms, 36 k-points, further k-points of its own for the field's response): 93 s on 16 vCPUs (AMD EPYC).", "pydefect, finite-size charge corrections, 23 runs: 1 to 4 s each on 4 vCPUs (AMD EPYC), summing to 54 s.", "Its runs, timed or not, include those on the perfect crystal, and any on an element, but not those behind its hull of competing phases."]}}